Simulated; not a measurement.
{"property": "adsorption energy", "adsorbate": "Zr(NEtMe)4", "adsorbate_name": "tetrakis(ethylmethylamido)zirconium", "adsorbate_formula": "C12H32N4Zr", "surface": "bare β-Ga₂O₃(010)", "series": ["Adsorption of compounds of Zr on bare β-Ga₂O₃(010), changing the ligands", "Adsorption of Zr(NEtMe)4 on bare oxides, changing the oxide", "Adsorption of Zr(NEtMe)4 on β-Ga₂O₃(010), changing how the surface is ended"], "definition": "The energy of the slab with one adsorbate, less those of the relaxed clean slab and the free adsorbate, so that a negative one means binding. It has no zero-point, thermal or spin–orbit term.", "method": "Plane-wave PAW DFT, with a dipole correction and Gaussian smearing of 0.01 eV, extrapolated to none. r²SCAN+rVV10 relaxed the slabs at a cutoff of 570 eV with the Γ point. rev-vdW-DF2, RPBE-D3, HSE06-D3 and ωB97M-V are self-consistent single points on those structures, at 510 eV (570 for ωB97M-V). D3 is the dftd3 library's, with zero damping for RPBE and Becke–Johnson damping for HSE06. The free adsorbate is in a box, at Γ, relaxed from a conformer that the learned potential OrbMol chose. The DFT code's cutoffs are the middle of a smooth edge, and its single points have its search for lower electronic states. The slab's runs have no spin, and that with the adsorbate was tested for a magnetic state.", "slab": "The slab was cut from the bulk crystal, with 6 planes, of which the lowest 2 are held. Its back is bare and relaxed. Its pattern was then repeated in a wider cell. Its cell has 72 Ga and 108 O, and one adsorbate on one side, which is 0.49 per nm².", "search": "The learned potential PET-MAD with D3 and another learned potential proposed poses from 240 starts and 48 further moves. DFT took a few steps in 10 trials, and went on to relax 2. The search was for the whole molecule, and didn't look for its reactions, whose products may lie much lower. Starts were put in contact, so a barrier may lie between the gas and a structure here.", "known_errors": "Against 25 measured energies of small molecules on bare MgO, TiO₂ and ZnO, r²SCAN+rVV10 passed our check. It missed them by 0.12 eV on average (20% of their mean), always binding too strongly, and changes between like cases by 0.08 eV (23%). The other methods' errors in the energies were 9% in rev-vdW-DF2, 17% in RPBE-D3, 24% in HSE06-D3 and 19% in ωB97M-V. None of those adsorbates had Zr, so this case counts as unchecked. In 76 adsorptions of molecules on silicon and, less often, its oxide and nitride, mostly weak ones, the mean differences from our values corrected to CCSD(T) were 8% (0.05 eV) for r²SCAN+rVV10, 10% for rev-vdW-DF2, 12% for ωB97M-V, 15% for RPBE-D3 and 17% for HSE06-D3. In 70 random cases, two searches that were at least as thorough as this one differed by over 0.05 eV in five (by up to 1.2 eV, or about 50%), and in a sixth only one of them found a minimum with the molecule whole. So a lower structure is missed in a few per cent or more. In 25 cases, 1.3 to 2 times the area moved the energy by 0.02 eV on average (1%), and 0.19 at most. In 27 cases on nine crystalline faces, a slab half as thick again moved it by 0.01 eV on average (1%) and 0.08 at most, but on rutile TiO₂(110) the thickness moved it by up to 0.3 eV (12%).", "notes": ["The energies here count from a higher, metastable form."], "doubts": ["Some of these results are doubtful; see the notes after them."], "adsorption_energy_eV": {"r²SCAN+rVV10": -5.87, "rev-vdW-DF2": -4.92, "RPBE-D3": -4.58, "HSE06-D3": -5.78, "ωB97M-V": -6.12}, "agreement": "The 5 functionals agree on the sign. They span 1.54 eV, or 26% of r²SCAN+rVV10's value.", "in_r²SCAN+rVV10": {"geometry": {"about": "A bond here is a distance within 0.4 Å of the sum of two covalent radii, or 0.3 Å with H.", "binding": "Its Zr is bonded to 2 O of the surface; 3 of its N are each bonded to 1 Ga of the surface. Within the slab 1 Ga–O bond opened.", "bonds_to_the_surface": {"adsorbate Zr (which had bonds to 4 N) to surface O (which had bonds to 2 Ga)": {"ang": [2.06], "bond_index_ICOBI": [0.73]}, "adsorbate Zr (which had bonds to 4 N) to surface O (which had bonds to 3 Ga)": {"ang": [2.19], "bond_index_ICOBI": [0.47]}, "adsorbate N (which had bonds to 2 C and 1 Zr) to surface Ga (which had bonds to 3 O)": {"ang": [1.93, 2.02], "bond_index_ICOBI": [0.67, 0.56]}, "adsorbate N (which had bonds to 2 C and 1 Zr) to surface Ga (which had bonds to 4 O)": {"ang": [1.96], "bond_index_ICOBI": [0.65]}}, "height_of_its_lowest_N_over_the_outermost_O_ang": 1.66, "its_most_changed_bonds_free_and_adsorbed_ang": {"Zr–N": [[2.072, 2.584], [2.063, 2.351], [2.054, 2.257], [2.076, 2.115]], "C–N": [[1.446, 1.498], [1.45, 1.497], [1.449, 1.492], [1.449, 1.481]], "C–H": [[1.104, 1.084], [1.102, 1.089], [1.091, 1.103], [1.104, 1.092]]}, "largest_move_in_the_slab_but_for_H_ang": {"O": 0.55}, "shortest_distance_to_its_periodic_images_ang": 5.15}, "parts_of_the_energy_eV": {"straining_the_slab": 2.81, "straining_the_adsorbate": 4.62, "between_its_periodic_images_without_the_slab": -0.01, "joining_the_two_in_those_shapes": -13.29}, "rVV10's_term_within_the_whole_eV": -1.27, "bader_charges_e": {"net_on_the_adsorbate's_atoms": 0.43, "at_its_closest_bonds_before_and_after": {"surface O (which had bonds to 2 Ga)": [-1.24, -1.31], "adsorbate Zr (which had bonds to 4 N)": [2.37, 2.5], "surface O (which had bonds to 3 Ga)": [-1.25, -1.31], "surface Ga (which had bonds to 4 O)": [1.92, 1.86]}}, "dipole_of_the_free_adsorbate_debye": 0.41, "shift_of_the_vacuum_level_on_adsorption_eV": -1.28, "other_relaxed_structures": [{"binding": "It is split into C9H24N3Zr (bonded to the surface's Ga and O) and C3H8N (bonded to the surface's Ga). Within the adsorbate 1 Zr–N bond opened. Within the slab 1 Ga–O bond opened.", "energy_from_the_same_zero_eV": -5.37}], "structure": {"about": "In Å, from the slab's nearest atom, with z along the outward normal.", "cell_ang": [[14.71, 0.0, 0.0], [-4.411, 14.015, 0.0], [0.0, 0.0, 32.0]], "adsorbate": ["Zr 1.15 2.51 1.72", "C 0.59 6.95 2.70", "C 1.12 5.56 2.37", "N 0.17 4.64 1.67", "C -1.13 4.65 2.38", "H 0.25 7.47 1.80", "H -0.22 6.91 3.43", "H 1.41 7.53 3.13", "H 1.43 5.07 3.30", "H 2.02 5.67 1.75", "H -1.73 3.79 2.05", "H -0.96 4.61 3.45", "H -1.71 5.54 2.13", "C 5.07 0.24 2.63", "C 3.70 0.87 2.79", "N 3.32 1.90 1.76", "C 4.17 3.11 1.95", "H 5.86 0.98 2.53", "H 5.10 -0.45 1.78", "H 5.29 -0.36 3.52", "H 2.94 0.09 2.76", "H 3.64 1.35 3.77", "H 4.88 3.28 1.13", "H 4.79 3.01 2.84", "H 3.56 4.01 2.12", "C 2.27 2.10 5.79", "C 1.92 3.05 4.64", "N 0.81 2.60 3.80", "C -0.38 2.50 4.64", "H 2.34 1.07 5.44", "H 1.51 2.13 6.58", "H 3.22 2.38 6.24", "H 1.68 4.04 5.08", "H 2.81 3.21 4.03", "H -1.29 2.42 4.05", "H -0.48 3.39 5.27", "H -0.34 1.63 5.31", "C 0.11 -2.42 2.37", "C 1.02 -1.19 2.42", "N 0.41 0.04 1.88", "C -0.89 0.26 2.56", "H -0.67 -2.41 3.14", "H 0.69 -3.33 2.49", "H -0.45 -2.46 1.42", "H 1.92 -1.39 1.84", "H 1.30 -1.02 3.47", "H -0.74 0.26 3.64", "H -1.63 -0.50 2.30", "H -1.32 1.22 2.27"], "nearest_atoms_of_the_slab": ["Ga 0.00 0.00 0.00", "Ga -0.08 5.35 -0.14", "Ga 3.70 1.02 -0.02", "O 0.21 1.86 0.01", "O 1.99 3.68 0.07", "O 0.42 8.74 0.03", "O 6.72 3.83 0.01", "O 5.46 1.52 -0.16", "O -1.44 6.50 0.00", "O 3.36 -0.72 0.06", "O -2.97 4.08 0.00", "Ga 0.45 -3.88 -0.35", "O -1.75 -0.54 -0.13", "O 2.03 -3.12 0.04", "Ga 3.37 4.73 -0.33", "O 3.83 6.35 0.06", "O 4.34 3.90 -1.63", "Ga 6.03 2.92 -1.49", "Ga 6.85 0.33 -0.43", "O -3.04 -2.87 0.02", "O -0.58 -2.95 -1.55", "Ga 1.14 2.69 -1.51", "O -0.38 4.04 -1.53", "Ga 2.65 -1.57 -1.39", "Ga -3.17 0.61 -0.44", "O 2.77 1.66 -1.52", "O 1.11 6.16 -1.44", "O -0.12 -5.48 0.00"]}}, "orbital_levels_from_the_vacuum_eV": {"about": "A thin slab's edges differ from a thick crystal's, and may be those of either face. An empty level within 1.2 eV of the vacuum is left out.", "r²SCAN+rVV10": {"clean_slab_over_the_whole_zone": {"highest_filled": -6.42, "lowest_empty": -4.49}, "free_adsorbate": {"highest_filled": -4.65}, "with_the_adsorbate_on_the_mesh": {"highest_filled": -5.14, "lowest_empty": -3.14, "shares_of_those_on_the_adsorbate": [0.0, 0.02]}}, "HSE06": {"clean_slab_over_the_whole_zone": {"highest_filled": -7.19, "lowest_empty": -4.09}, "free_adsorbate": {"highest_filled": -5.28}, "with_the_adsorbate_on_the_mesh": {"highest_filled": -5.75, "lowest_empty": -2.77, "shares_of_those_on_the_adsorbate": [0.96, 0.02]}}}, "notes_on_the_results": {"doubts": ["It counts as whole, but has 1 Zr–N bond stretched by over 18%, and so has gone part of the way to a reaction."]}, "runs_below": "They are those on the slab with its adsorbate, and any that ran out of memory. The references' had like inputs, and are left out with their warnings. The first steps were stopped after six on purpose, which the DFT code can call a failure.", "run_times": ["relaxations with a learned potential, and not DFT (229 atoms): 80 s on one shared H100.", "search for poses with the learned potential PET-MAD-S 1.6.0 and D3 (229 atoms): 4,029 s on 16 vCPUs (AMD EPYC).", "r²SCAN+rVV10 first steps from several poses in the DFT code, 3 runs (229 atoms): 1,311 to 3,337 s each on 8 vCPUs (AMD EPYC, Intel Xeon).", "r²SCAN+rVV10 relaxation, 2 runs (229 atoms): 1,128 to 1,237 s each on 8 vCPUs (Intel Xeon).", "r²SCAN+rVV10 single point, 2 runs (229 atoms): 1,101 to 1,287 s each on 16 vCPUs (Intel Xeon).", "rev-vdW-DF2 and RPBE single points (229 atoms): 417 s on 8 vCPUs (Intel Xeon).", "HSE06 single point (229 atoms): 1,512 s on 16 vCPUs (Intel Xeon).", "run in the DFT code that needed more memory: 911 s on 16 vCPUs (AMD EPYC).", "ωB97M-V single point (229 atoms): 1,833 s on 32 vCPUs (Intel Xeon)."]}